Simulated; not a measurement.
{"step": "CH2C(CH2)CCH* → CH2C(CH)CCH* + H*", "face": "CsCl-type RuSi(110)", "about": "Part of a network of reactions for the thermal atomic layer deposition of RuSi on itself. The slab was cut from the crystal at rev-vdW-DF2's lattice (a = 2.931 Å), and is 6.3 Å thick, with its lowest 50% of atoms held and Ru and Si outermost. In rev-vdW-DF2 it had the lowest surface energy of 8 endings of 5 low-index faces that aren't polar, each in its smallest cell, at chemical potentials midway between those of the film's equilibria with its two neighbouring solids. In rev-vdW-DF2's tests of this slab with Cl, CO and an adatom, a finer k-mesh than the energies' moved an energy of adsorption by up to 0.03 eV (1.5%), a wider cell (where the site was the same) by 0.02 eV (1.1%), and more held layers by 0.04 eV (2.2%), where the percentages are of those energies' mean size. The film is taken to be this form of the crystal, though it may grow in another, or be amorphous.", "method": "Plane-wave PAW DFT in our DFT code. rev-vdW-DF2 made the structures and vibrations, from starts that learned potentials proposed, and r²SCAN+rVV10, optB88-vdW and RPBE are single points on those structures. optB88-vdW is close kin to rev-vdW-DF2, so their agreement shows little, and RPBE has no dispersion, so it binds large fragments too weakly. A star marks what is adsorbed. Each fragment is alone in its cell on a clean face, where a film that grows is crowded and rough. Energies are electronic, with no zero-point energy unless they say so. The slab is Ru32Si32, with its lowest 32 atoms held, in a cell of 0.97 nm² by 25 Å, with a dipole correction. Its k-mesh is 2×2 shifted for structures and 3×3 for energies, which are extrapolated from a Gaussian smearing of 0.2 eV. Each energy had a search for lower electronic states. rev-vdW-DF2's also tested for a magnet, and the other methods have spin only where it found one. Wavenumbers are with the slab held still, so by the reduced mass the stretch of a bond to one of its atoms is too low, by up to about half where that atom is much the lighter. Reactants and products are each at their lowest found, and apart, from runs that aren't among those timed here. Atoms count as bonded within 1.22 times the sum of their covalent radii plus 0.1 Å, and hollows of different stacking aren't told apart.", "search": "The learned potential PET-MAD began 18 scans and 40 guesses with the bonds half made, and refined the lowest, which it also tried at 24 other places. Another learned potential climbed from 32 copies of the lowest tops. DFT tried 1 of the lowest paths, and a lower one may exist. Moves between sites and conformers are taken to be faster than the step. One calculator jumped between all these structures, which is the likely cause of any warning on its trajectory's energy.", "known_errors": ["Against 15 barriers of small molecules on Ru, Rh, Ir and NiAl, derived from measurements (three are those of functionals that match molecular beams, one of them RPBE), the mean absolute error was 0.41 eV (46% of the mean size) in rev-vdW-DF2, 0.50 (55%) in r²SCAN+rVV10, 0.35 (39%) in optB88-vdW and 0.16 (18%) in RPBE. On average rev-vdW-DF2 put the 7 from the gas 0.56 eV (77%) too low, the 5 splittings on the surface 0.29 eV (31%) too low and the 3 recombinations 0.28 eV (22%) too high. In rev-vdW-DF2, 29 differences between them of over 0.2 eV (0.87 on average) were 58% off, and 86% had the right sign. So rev-vdW-DF2 missed our pass mark (0.2 eV and 25%, with differences under 50% off and 85% right in sign). RPBE met it. Trends between faces are barely tested. No measured case had a halogen, a precursor or a large ligand, or was on Mo or a silicide.", "A random 162 steps were searched again on PET-MAD alone, about three times as hard and from another seed. In rev-vdW-DF2 its top was over 0.1 eV lower (about 14% of a typical barrier) in 24, and that much higher in 11. Only 10 of the lower ones were converged saddles that lead to the products, and those were at most 0.5 eV lower.", "As a test of the program alone, VASP made r²SCAN+rVV10 single points on the same structures for 1099 steps of smaller fragments without spin. Its barriers differed from our DFT code's by a mean 0.004 eV (0.6% of their mean size), and by at most 0.03."], "outcome": "The top is a saddle that was converged on DFT's forces, with a negative curvature along its mode. DFT relaxations from its two sides gave the structures before and after it. Those could stop at 0.05 eV/Å, so either may be a shelf and no true minimum.", "top_above_the_reactants_eV": {"rev-vdW-DF2": 0.78, "r²SCAN+rVV10": 0.79, "optB88-vdW": 0.94, "RPBE": 0.72, "range": "0.22 eV, 27% of their mean size (0.16 eV without RPBE)"}, "reaction_energy_eV": {"rev-vdW-DF2": 0.3, "r²SCAN+rVV10": 0.23, "optB88-vdW": 0.39, "RPBE": 0.48, "range": "0.25 eV, 71% of their mean size (0.16 eV without RPBE)", "signs": "agree"}, "rates": {"about": "By transition-state theory, at kT/h over the highest in free energy of the top and the two sides, with no tunnelling, diffusion or count of equivalent paths. Where two fragments meet, a constant is per site, and is to be multiplied by both coverages. The adsorbate's atoms vibrate harmonically on a rigid slab, with imaginary modes and those under 50 cm⁻¹ raised to that, which understates the entropy of what is loosely bound.", "°C": [200, 300, 400], "forward": {"rev-vdW-DF2_zero_point_change_to_the_top_eV": -0.15, "rev-vdW-DF2_prefactor_over_the_top_at_300_°C_per_s": "3.0e+13", "log10_rate_constant_per_s": {"rev-vdW-DF2": [6.7, 8.0, 8.9], "r²SCAN+rVV10": [6.6, 7.9, 8.8], "optB88-vdW": [5.0, 6.6, 7.7], "RPBE": [7.4, 8.5, 9.3], "range": [2.4, 1.9, 1.6], "range_without_RPBE": [1.7, 1.4, 1.2]}}, "backward": {"rev-vdW-DF2_zero_point_change_to_the_top_eV": -0.03, "rev-vdW-DF2_prefactor_over_the_top_at_300_°C_per_s": "2.7e+13", "log10_rate_constant_per_s": {"rev-vdW-DF2": [8.6, 9.5, 10.1], "r²SCAN+rVV10": [7.7, 8.8, 9.5], "optB88-vdW": [7.8, 8.9, 9.6], "RPBE": [11.2, 11.6, 11.9], "range": [3.5, 2.8, 2.4], "range_without_RPBE": [0.9, 0.7, 0.6]}}}, "in_rev-vdW-DF2": {"apart": {"CH2C(CH2)CCH*": "C to 1 Ru and 1 Si (×2); C to 1 Ru (×2); C to 1 Si", "CH2C(CH)CCH*": "C to 1 Ru and 1 Si (×3); C to 1 Ru (×2)", "H*": "H to 1 Ru"}, "along_the_path": {"before": {"eV_against_the_top_on_the_structures_mesh": -0.44, "parting_C5–H7_Å": 1.16, "bonded": "C to 2 Ru; C to 1 Ru and 1 Si (×2); H to 1 Ru"}, "top": {"eV_against_the_top_on_the_structures_mesh": 0.0, "parting_C5–H7_Å": 1.71, "bonded": "C to 2 Ru; C to 1 Ru and 1 Si (×2); H to 1 Ru"}, "after": {"eV_against_the_top_on_the_structures_mesh": -0.13, "parting_C5–H7_Å": 2.35, "bonded": "C to 2 Ru; C to 1 Ru and 1 Si (×2); H to 1 Ru"}}, "at_the_top": {"bonds_to_the_slab_Å": {"C1–Ru(s)": [2.08, 2.29], "C3–Si(s)": [1.89], "C3–Ru(s)": [2.28], "C5–Si(s)": [1.92], "C5–Ru(s)": [2.28], "H7–Ru(s)": [1.64]}, "own_bonds_Å": {"C1–C3": 1.39, "C3–C4": 1.47, "C4–C5": 1.49, "C4–C8": 1.35}, "bader_charge_e": -1.73, "bader_charges_e": {"C1": -0.28, "C3": -0.76, "C4": 0.01, "C5": -0.76, "C8": -0.04}, "work_function_eV": {"clean": 5.14, "with_it": 4.65}, "d_band_centre_of_the_bonded_atoms_when_clean_eV": -1.33, "largest_move_of_a_slab_atom_Å": 0.28, "wavenumbers_cm-1": "692i 90 176 240 299 316 346 413 472 505 615 623 648 667 795 852 866 943 961 1088 1122 1200 1367 1401 1582 1904 2987 3009 3049 3137", "structure_Å": "C1 0.00 0.00 1.57; H2 0.49 -0.39 2.47; C3 -1.38 0.10 1.45; C4 -2.49 -0.29 2.33; C5 -3.75 -0.52 1.57; H6 -4.58 -0.89 2.19; H7 -4.44 1.04 1.59; C8 -2.39 -0.45 3.67; H9 -1.44 -0.29 4.18; H10 -3.24 -0.74 4.28; Ru(s) 0.97 0.85 -0.07; Ru(s) -0.69 -1.43 -0.08; Si(s) -1.89 1.10 -0.06; Si(s) -3.30 -1.55 0.01; Ru(s) -4.37 0.96 -0.04"}}, "run_times": ["a search for a fragment's poses with the learned potential PET-MAD (74 atoms): 374 s on 16 vCPUs (Intel Xeon).", "a search for a step's saddles with the learned potential PET-MAD (74 atoms): 824 s on 16 vCPUs (Intel Xeon).", "rev-vdW-DF2 search for a saddle and its ends in our DFT code, with the learned potential PET-MAD choosing the steps (74 atoms): 471 s on 16 vCPUs (Intel Xeon).", "rev-vdW-DF2 relaxation of a slab in our DFT code (64 atoms): 22 s on 16 vCPUs (AMD EPYC).", "rev-vdW-DF2 single point on a slab in our DFT code, with a search for lower electronic states, 3 runs (64 to 74 atoms): 13 to 212 s each on 16 vCPUs (AMD EPYC, Intel Xeon).", "r²SCAN+rVV10 single point on a slab in our DFT code, with a search for lower electronic states, 2 runs (64 to 74 atoms): 79 to 104 s each on 16 vCPUs (AMD EPYC).", "optB88-vdW single point on a slab in our DFT code, with a search for lower electronic states, 2 runs (64 to 74 atoms): 22 to 66 s each on 16 vCPUs (AMD EPYC, Intel Xeon).", "RPBE single point on a slab in our DFT code, with a search for lower electronic states, 2 runs (64 to 74 atoms): 19 to 50 s each on 16 vCPUs (AMD EPYC, Intel Xeon).", "searches for saddles and their ends with a learned potential, and not DFT (74 atoms): 6 s on one shared H100.", "rev-vdW-DF2 force constants of an adsorbate by finite differences in our DFT code, 2 runs (74 atoms): 760 to 1,700 s each on 16 vCPUs (Intel Xeon)."]}